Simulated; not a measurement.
{"formula": "LiTlHPO3", "space_group": "C2", "property": "effective masses", "method": {"name": "r²SCAN+rVV10 without spin–orbit coupling or phonons, as the bare bands' conductivity masses, averaged over each edge's carriers at 300 K", "program": "The DFT code and BoltzTraP2 26.3.1", "known_error": "Without spin–orbit coupling, masses in compounds of Tl, Pb, Bi, Po or At can be far off, and in our tests on two lead chalcogenides were about four times the measured ones or more."}, "notes": ["The layers lie in the bc plane.", "A carrier's mass is the harmonic mean over directions.", "The distance to the next band is the least at one k-point, among the states within 0.1 eV of the edge.", "Spin–orbit coupling on its heavy atoms can change the masses markedly.", "Coordinates of k are in the reciprocal axes of the conventional cell.", "The remaining notes are on the crystal's structure and ground state.", "The gap in r²SCAN+rVV10 is typically 20 to 30% too narrow, by our tests.", "With spin–orbit coupling a gap in r²SCAN+rVV10 is usually too narrow, so it needn't be nearer the real one than the gap without."], "caution": "Some of these results are doubtful; see the notes after them.", "values": {"electron_mass_mₑ": 2.1, "electron_masses_by_direction_mₑ": {"at 2° from the normal to the ab plane": 0.91, "at 2° from a": 5.1, "along b": 7.3}, "electron_mass_within_layers_mₑ": 1.6, "electron_density_of_states_mass_mₑ": 4.6, "effective_density_of_conduction_states_at_300_K_per_cm3": 2.5e+20, "conduction_bottom_at": "near k = (0.7, 0, 0.35)", "distance_to_the_next_conduction_band_eV": 0.32, "hole_mass_mₑ": 2.5, "hole_masses_by_direction_mₑ": {"along c": 1.5, "along b": 2.5, "normal to the bc plane": 7.6}, "hole_mass_within_layers_mₑ": 1.9, "hole_density_of_states_mass_mₑ": 6.8, "effective_density_of_valence_states_at_300_K_per_cm3": 4.4e+20, "valence_top_at": "near k = (0.08, 0, −0.42)", "distance_to_the_next_valence_band_eV": 0.11}, "structure": {"cell": {"a": 14.194, "b": 5.006, "c": 5.317, "beta": 90.73}, "sites": [["Li", "4c", 0.2483, 0, 0.1843], ["Tl", "4c", 0.0891, 0.0319, 0.7497], ["H", "4c", 0.0568, 0.6013, 0.2177], ["P", "4c", 0.1429, 0.4919, 0.3083], ["O", "4c", 0.1362, 0.1904, 0.268], ["O", "4c", 0.1494, 0.5633, 0.5871], ["O", "4c", 0.2202, 0.6218, 0.1512]], "relaxed_in": "r²SCAN+rVV10", "starting_structure": "a measured one from the Crystallography Open Database"}, "ground_state": {"method": "r²SCAN+rVV10", "program": "dft", "energy_above_hull_meV_per_atom": 1, "magnetic_order": "none"}, "notes_on_the_results": {"notes": ["HSE06 puts the valence top near k = (0, 0.49, 0), so the holes' masses may differ from these."]}, "run_times": {"this_property": ["r²SCAN+rVV10 single point with band energies, 5 runs (14 atoms, 60 k-points): from 10 s (bands at 80 k-points) to 34 s (bands at 268 k-points) on 16 vCPUs (AMD EPYC), summing to 1.9 min.", "r²SCAN+rVV10 single point with band energies (14 atoms, 60 k-points, bands at 2 k-points): 12 s on 4 vCPUs (AMD EPYC).", "BoltzTraP2, band interpolation and Boltzmann transport (14 atoms, 4 bands, 599 irreducible k-points): 5 s on 4 vCPUs (AMD EPYC).", "Together these used 32 vCPU-minutes."]}}